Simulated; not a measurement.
{"step": "WBr5* + Si* → WBr4* + SiBr*", "face": "W(110)", "about": "Part of a network of reactions for the thermal atomic layer deposition of W on itself. The slab was cut from the crystal at rev-vdW-DF2's lattice (a = 3.172 Å), and is 6.7 Å thick, with its lowest 50% of atoms held. In rev-vdW-DF2's tests of this slab with Cl, CO and an adatom, a finer k-mesh than the energies' moved an energy of adsorption by up to 0.04 eV (2.1%), a wider cell (where the site was the same) by 0.010 eV (0.5%), and more held layers by 0.02 eV (0.8%), where the percentages are of those energies' mean size.", "method": "Plane-wave PAW DFT in our DFT code. rev-vdW-DF2 made the structures and vibrations, from starts that learned potentials proposed, and r²SCAN+rVV10, optB88-vdW and RPBE are single points on those structures. optB88-vdW is close kin to rev-vdW-DF2, so their agreement shows little, and RPBE has no dispersion, so it binds large fragments too weakly. A star marks what is adsorbed. Each fragment is alone in its cell on a clean face, where a film that grows is crowded and rough. Energies are electronic, with no zero-point energy unless they say so. The slab is W64, with its lowest 32 atoms held, in a cell of 1.14 nm² by 25 Å, with a dipole correction. Its k-mesh is 3×3 for structures and 3×3 for energies, which are extrapolated from a Gaussian smearing of 0.2 eV. Each energy had a search for lower electronic states. rev-vdW-DF2's also tested for a magnet, and the other methods have spin only where it found one. Reactants and products are each at their lowest found, and apart, from runs that aren't among those timed here. For a metal complex that any cycle doses, a whole silane, H2, O2, O3 and N2O, that is only among the forms in which it lands from the gas.", "search": "The learned potential PET-MAD began 36 scans and 80 guesses with the bonds half made, and refined the lowest.", "known_errors": ["Against 9 binding energies of H, O and small molecules on Ru, Rh and Ir, derived from measurements, the mean absolute error was 0.33 eV (29% of the mean size) in rev-vdW-DF2, 0.49 (43%) in r²SCAN+rVV10, 0.33 (29%) in optB88-vdW and 0.29 (25%) in RPBE. In rev-vdW-DF2, all of them were too strong. RPBE's error is mostly that of NH₃ and two alkanes, which it binds too weakly or not at all. In rev-vdW-DF2, 7 differences between them of over 0.2 eV (0.61 on average) were 25% off, and 100% had the right sign. So rev-vdW-DF2 missed our pass mark (0.2 eV and 25%, with differences under 50% off and 85% right in sign). Trends between faces are barely tested. No measured case had a halogen, a precursor or a large ligand, or was on Mo or a compound.", "In all 26 whole reactions that were checked against tabulated enthalpies (of metal halides, carbonyls and RuO₄), all four methods put the way from the gaseous precursor to the film too far uphill, by a mean 1.6 to 1.9 eV a molecule (47% to 57% of the mean size). Their spread doesn't show this error, and how it's shared among the steps is unknown.", "A random 162 steps were searched again on PET-MAD alone, about three times as hard and from another seed. In rev-vdW-DF2 its top was over 0.1 eV lower (about 14% of a typical barrier) in 24, and that much higher in 11. Only 10 of the lower ones were converged saddles that lead to the products, and those were at most 0.5 eV lower.", "As a test of the program alone, VASP made r²SCAN+rVV10 single points on the same structures for 1099 steps of smaller fragments without spin. Its barriers differed from our DFT code's by a mean 0.004 eV (0.6% of their mean size), and by at most 0.03."], "outcome": "Its barrier is unknown, which doesn't show that the step is slow. The search with the potential found no path from these reactants to these products.", "reaction_energy_eV": {"rev-vdW-DF2": -0.26, "r²SCAN+rVV10": -0.28, "optB88-vdW": -0.28, "RPBE": -0.5, "range": "0.24 eV, 73% of their mean size (0.02 eV without RPBE)", "signs": "agree"}, "run_times": ["a search for a fragment's poses with the learned potential PET-MAD (70 atoms): 844 s on 16 vCPUs (Intel Xeon).", "a search for a step's saddles with the learned potential PET-MAD (71 atoms): 2,016 s on 16 vCPUs (AMD EPYC)."]}